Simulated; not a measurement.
{"formula": "La3TaO7", "space_group": "Cmmm", "property": "Seebeck coefficient against doping and temperature", "of": {"carriers": "electrons"}, "method": {"name": "Boltzmann equation at a constant relaxation time, on HSE06's bands with spin–orbit coupling, as our own script fitted them to its levels and r²SCAN's", "program": "The DFT code and BoltzTraP2 26.3.1", "known_error": "In our only tests with gaps over 1 eV in r²SCAN, on three oxides and TiCoSb, whose gaps reach 2.2 eV, it fell short of all 14 measured coefficients, typically by a third."}, "notes": ["BoltzTraP2 interpolated the bands from 211 k-points that symmetry leaves distinct, and misses further points near the edges by about 1 meV.", "Each mass is that of one parabolic band with as many electrons and the same conductivity or Seebeck coefficient.", "The values without an axis are for grains of all orientations side by side.", "While one sign of carrier conducts, the coefficient depends on how the relaxation time changes with energy, and not on its length. The second set of values has scattering in proportion to the density of states, which in doped crystals missed measurements by more, nearly always falling short, and sometimes had the wrong sign.", "The highest power factor is sought among the dopings of 10¹⁷ to 10²¹ per cm³ that give the coefficient the carriers' own sign, and leave the Fermi level within 0.5 eV of the gap.", "Doping only moves the Fermi level in the static crystal's bands, which is crude at 10²¹ per cm³. Phonon drag and polarons are left out, and whether the crystal can be so doped or so heated isn't calculated.", "The remaining notes are on the crystal's structure and ground state.", "In a wide-gap oxide of Ti, V, Nb, Ta, Mo or W, the gap in r²SCAN is typically 0 to 15% below the measured edge of absorption, by our tests.", "With spin–orbit coupling a gap in r²SCAN is usually too narrow, so it needn't be nearer the real one than the gap without."], "structure": {"cell": {"a": 7.689, "b": 11.12, "c": 3.957}, "sites": [["La", "2a", 0, 0, 0], ["La", "4f", 0.25, 0.25, 0.5], ["Ta", "2b", 0.5, 0, 0], ["O", "2c", 0.5, 0, 0.5], ["O", "4j", 0, 0.1301, 0.5], ["O", "8p", 0.1905, 0.377, 0]], "relaxed_in": "r²SCAN", "starting_structure": "a calculated one from the Alexandria database"}, "values": {"net_doping_per_cm3": [1e+18, 1e+19, 1e+20, 1e+21], "seebeck_coefficient_microvolt_per_K": {"300 K": [-580, -384, -201, -46], "600 K": [-666, -468, -272, -94], "900 K": [-712, -514, -316, -133]}, "seebeck_coefficient_with_scattering_by_density_of_states_microvolt_per_K": {"300 K": [-486, -293, -137, -36], "600 K": [-613, -416, -229, -68], "900 K": [-668, -470, -276, -97]}, "seebeck_coefficient_by_axis_microvolt_per_K": {"a": {"300 K": [-580, -385, -202, -35], "600 K": [-664, -466, -270, -107], "900 K": [-732, -534, -339, -180]}, "b": {"300 K": [-558, -362, -182, -25], "600 K": [-642, -444, -249, -80], "900 K": [-697, -499, -303, -139]}, "c": {"300 K": [-584, -388, -205, -50], "600 K": [-670, -472, -276, -95], "900 K": [-712, -514, -316, -128]}}, "conductivity_over_relaxation_time_1e18_per_ohm_m_s": {"300 K": [0.03, 0.3, 2.9, 24], "600 K": [0.027, 0.27, 2.6, 23], "900 K": [0.025, 0.25, 2.4, 22]}, "conductivity_over_relaxation_time_by_axis_1e18_per_ohm_m_s": {"a": {"300 K": [0.006, 0.06, 0.58, 4.3], "600 K": [0.0053, 0.053, 0.52, 4.3], "900 K": [0.005, 0.05, 0.5, 4.8]}, "b": {"300 K": [0.014, 0.14, 1.3, 7.3], "600 K": [0.01, 0.1, 0.99, 6.9], "900 K": [0.0087, 0.086, 0.84, 6.8]}, "c": {"300 K": [0.071, 0.7, 6.9, 60], "600 K": [0.065, 0.65, 6.4, 58], "900 K": [0.06, 0.6, 6.0, 55]}}, "fermi_level_above_the_conduction_band_bottom_eV": {"300 K": [-0.1, -0.04, 0.03, 0.18], "600 K": [-0.27, -0.15, -0.02, 0.17], "900 K": [-0.46, -0.28, -0.09, 0.15]}, "conductivity_mass_in_electron_masses": {"300 K": [0.93, 0.94, 0.97, 1.2], "600 K": [1.1, 1.1, 1.1, 1.2], "900 K": [1.1, 1.1, 1.2, 1.3]}, "seebeck_mass_in_electron_masses": {"300 K": [2.0, 2.0, 2.1, 1.6], "600 K": [1.9, 1.9, 1.9, 1.7], "900 K": [1.8, 1.8, 1.8, 1.7]}, "highest_power_factor_over_relaxation_time_1e10_W_per_m_K2_s": {"300 K": 13, "600 K": 25, "900 K": 40}, "doping_at_that_power_factor_per_cm3": {"300 K": 2e+20, "600 K": 4e+20, "900 K": 7e+20}, "seebeck_coefficient_at_that_power_factor_microvolt_per_K": {"300 K": -151, "600 K": -165, "900 K": -160}, "gap_of_these_bands_eV": 5.01}, "ground_state": {"method": "r²SCAN", "program": "dft", "energy_above_hull_meV_per_atom": 25, "magnetic_order": "none"}, "notes_on_the_results": {"notes": ["The bands are r²SCAN's, corrected by a fit to HSE06's own levels at 42 k-points. Near the edges the fit misses a point that is left out of it by about 6 meV, on average.", "The bands have a gap of 5.01 eV, against a gap of 3.99 eV in r²SCAN with spin–orbit coupling. HSE06 places f bands only roughly, so these results would be unreliable if the narrow f bands of La lay near a band edge, which this calculation doesn't tell.", "Within 0.3 eV of their bottom, the conduction bands have minima at Γ (one valley), at Γ (one valley, 0.22 eV higher) and at the zone-boundary point k = (0, 0, 0.5) (one valley, 0.27 eV higher). Here k is in the reciprocal axes of the conventional cell. Valleys with a barrier of under 15 meV between them count as one.", "The remaining notes are on the crystal's structure and ground state.", "The crystal lies 25 meV per atom above another structure of this formula, one from the Materials Project in space group Cmcm."]}, "run_times": {"this_property": ["r²SCAN+SOC single point with band energies, 6 runs (11 atoms, 54 k-points): from 9 s (bands at 12 k-points) to 19 s (bands at 78 k-points) on 16 vCPUs (AMD EPYC), summing to 74 s.", "r²SCAN+SOC single point with band energies (11 atoms, 54 k-points, bands at 4 k-points): 13 s on 4 vCPUs (AMD EPYC).", "Gaussian-process model of a hybrid's correction to the bands, 3 runs: 1 to 2 s each on 4 vCPUs (AMD EPYC), summing to 5 s.", "HSE06+SOC single point with band energies, 2 runs (11 atoms, 45 k-points, light settings): 68 s (bands at 12 k-points) and 73 s (bands at 18 k-points) on 16 vCPUs (AMD EPYC).", "BoltzTraP2, band interpolation and Boltzmann transport (11 atoms, 14 bands, 211 irreducible k-points): 7 s on 4 vCPUs (AMD EPYC).", "BoltzTraP2, band interpolation and search for valleys (11 atoms, 14 bands, 211 irreducible k-points): 5 s on 4 vCPUs (Intel Xeon).", "Together these used 59 vCPU-minutes."]}}